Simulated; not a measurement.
{"formula": "BiTe", "space_group": "P-3m1", "property": "phonon-limited electrical resistivity", "method": {"name": "An attempt at harmonic phonons and their coupling to the electrons by linear response in r²SCAN, without spin–orbit coupling", "program": "dft", "known_error": "In our tests, several metals that have been made had an imaginary phonon in PBEsol, and of the 48 that didn't, three had one in r²SCAN."}, "notes": ["The second relaxation and the linear response have no dispersion forces."], "caution": "The crystal's structure or ground state is in some doubt; see the notes after the results.", "structure": {"cell": {"a": 4.422, "c": 24.746}, "sites": [["Bi", "2c", 0, 0, 0.1277], ["Bi", "2d", "1/3", "2/3", 0.2911], ["Bi", "2d", "1/3", "2/3", 0.5335], ["Te", "2c", 0, 0, 0.3604], ["Te", "2d", "1/3", "2/3", 0.0593], ["Te", "2d", "1/3", "2/3", 0.7902]], "relaxed_in": "r²SCAN+rVV10", "starting_structure": "a measured one from the Crystallography Open Database"}, "values": {"resistivity_300K_microohm_cm": null}, "ground_state": {"method": "r²SCAN+rVV10", "program": "dft", "energy_above_hull_meV_per_atom": 4, "magnetic_order": "none"}, "notes_on_the_results": {"notes": ["No value is given. Its phonons are real at the calculated wavevectors but come out imaginary between them, as they do in a crystal that is nearly unstable, or on a mesh that is too coarse. One such is 1.1i meV, at q = (0, 0, 0.5) in the reciprocal axes of the cell that is given, which may be a real instability or the interpolation's fault. There were 2 runs, in which the phonons' mesh, the k-points and the Fermi surface's mesh stood for supercells of the following widths. At 13, 27 and 80 Å, some phonons came out imaginary between the calculated wavevectors. At 18, 36 and 107 Å, the same happened. No larger mesh was tried, by our limits on a calculation's memory and time. For the linear response, the crystal was first relaxed again in r²SCAN, where its volume is 3.9% larger, its cell's proportions change by 2% and its atoms move by up to 0.12 Å. Spin–orbit coupling is left out, which may matter with Bi.", "The remaining notes are on the crystal's structure and ground state.", "The ground state's bands, in r²SCAN+rVV10, touch or overlap only slightly, and that functional can close a real gap.", "Spin–orbit coupling takes the ground state's density of states at the Fermi level from 0.02 to 0.07 per eV per atom."]}, "run_times": {"this_property": ["r²SCAN single point (12 atoms, 25 k-points): 8 s on 4 vCPUs (AMD EPYC).", "r²SCAN relaxation, 3 runs (12 atoms): from 12 s (144 k-points, 5 steps) to 18 s (98 k-points, 6 steps) on 16 vCPUs (AMD EPYC), summing to 44 s.", "r²SCAN DFPT electron–phonon coupling with its ground state, Boltzmann resistivity and Eliashberg equations, stopped early after an imaginary phonon, 2 runs (12 atoms): 2.6 h (72 k-points, 9-point q-mesh) and 7.5 h (128 k-points, 16-point q-mesh) on 60 vCPUs (Intel Xeon).", "Together these used 603 vCPU-hours."]}}